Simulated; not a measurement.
{"formula": "Ag2In2SeS3", "space_group": "C2", "property": "point defect", "of": {"defect": "In vacancy"}, "method": {"name": "r²SCAN+rVV10 supercell at one k-point, searched from several starting structures in PBEsol, corrected for its size, and set against HSE06's band edges", "program": "VASP 6.6.1, with our DFT code for the band edges and the permittivity, and pydefect 0.10.1 for the correction", "known_error": "This sort of defect wasn't checked systematically, but donors' levels deeper than 0.1 eV were 0.4 eV from measured ones on average, and anion vacancies' 0.6 eV; formation energies were 0.5 eV off for Schottky and Frenkel pairs, nearly all in halides, and a like calculation of neutral oxygen vacancies was 0.8 eV off."}, "notes": ["Charges from +3 to −3 were calculated, in a supercell of 48 atoms whose images lie 10.9 Å apart. There, at one mean-value k-point, away from Γ, VASP relaxed 45 defect structures with PBEsol, and then, with r²SCAN+rVV10, the best at each charge that the defect held. A relaxation stops, often at its first step in the second functional, once it is predicted to gain under 4 meV more in the first or 8 meV in the second, and that gain is counted. One that runs out of steps may have up to 50 meV left. The size correction (after Kumagai and Oba) uses a static permittivity of 9.8 to 10.5 by axis.", "The remaining notes are on the crystal's structure and ground state.", "r²SCAN+rVV10 puts Cu's and Ag's filled d levels too high, so such a compound's gap is typically 0.6 to 1.1 eV too narrow, and can close."], "caution": "Some of these results are doubtful; see the notes after them.", "values": {"host_band_gap_eV": 1.34, "stable_charges": [2, 1, 0, -1], "further_charges_may_be_stable": true, "transition_levels": [{"charges": "+2/+1", "above_valence_band_eV": 0.05, "below_conduction_band_eV": 1.29}, {"charges": "+1/0", "above_valence_band_eV": null, "below_conduction_band_eV": null}, {"charges": "0/-1", "above_valence_band_eV": null, "below_conduction_band_eV": null}], "formation_energy_with_fermi_level_at_valence_band_top_eV": {"+3": 2.34, "+2": 2.23, "+1": 2.28, "0": null, "-1": 3.17}, "formation_energy_with_fermi_level_in_mid_gap_eV": 2.5, "growth_for_these_energies": {"favours_the_defect": "most", "chemical_potentials_from_elements_at_0_K_eV": {"In": -1.73}, "in_equilibrium_with": ["the phases into which the crystal would decompose, in its place", "solid AgInSe₂ from the Materials Project", "solid AgSe₂ (structure by analogy)"]}, "opposite_growth": {"chemical_potentials_from_elements_at_0_K_eV": {"In": -1.25}, "in_equilibrium_with": ["the phases into which the crystal would decompose, in its place", "elemental Ag", "solid Ag₂Se from the Materials Project", "solid AgInSe₂ from the Materials Project"], "adds_to_formation_energy_eV": 0.48}, "unpaired_electrons": {"+2": 1, "+1": 0, "0": 1, "-1": 0}}, "structure": {"cell": {"a": 12.827, "b": 5.879, "c": 5.974, "beta": 117.4}, "sites": [["Ag", "4c", 0.1346, 0, 0.8647], ["In", "4c", 0.1251, 0.4866, 0.377], ["Se", "2a", 0, 0.7459, 0], ["S", "2b", 0, 0.2502, 0.5], ["S", "4c", 0.2479, 0.2338, 0.2631]], "relaxed_in": "r²SCAN+rVV10", "starting_structure": "a calculated one from the Open Quantum Materials Database"}, "ground_state": {"method": "r²SCAN+rVV10", "program": "our DFT code", "energy_above_hull_meV_per_atom": 7, "magnetic_order": "none"}, "notes_on_the_results": {"notes": ["Aligned by the mean electrostatic potential, HSE06's valence-band top lies 0.43 eV below r²SCAN+rVV10's, and its conduction-band bottom 0.23 eV above r²SCAN+rVV10's, whose gap is 0.68 eV with the supercell's settings. Unless it is said below, a deep level stays put while those edges move, so its depth changes by that edge's shift.", "It isn't clear whether one of its orbitals shifts with a band edge from r²SCAN to HSE06, which leaves its level (−1/−2) unsettled.", "At a charge of −2, with one unpaired electron and 32% of the atoms' spin on one S and one Se, its 3 nearest S (at first 2.48 Å away) move about 0.25 Å inwards, and its nearest Se (at first 2.58 Å away) moves about 0.5 Å inwards. At a charge of −1, one Se atom nearby moves 1.1 Å towards the site, and then has 1 S at 2.26 Å, 1 Ag at 2.65 Å and 1 In at 2.66 Å. At a charge of 0, with one unpaired electron and 52% of the atoms' spin on two S and two Ag, one Se atom nearby moves 1.1 Å towards the site, and then has 1 S at 2.25 Å, 1 In at 2.66 Å and 1 Ag at 2.67 Å. At a charge of +1, one S atom nearby moves 2.2 Å, into the empty site, and then has 1 S at 2.11 Å and 1 Se at 2.24 Å. At a charge of +2, with one unpaired electron and 73% of the atoms' spin on one Se and three S, one Se atom nearby moves 2.8 Å, into the empty site, and then has 3 S at 2.36 to 2.43 Å.", "These energies put the crystal 7 meV per atom above its competing phases of other formulas, which is within the functional's error, so it is taken as level with them, which narrows the chemical potentials' range or fixes them.", "At a charge of 0 the defect can capture an electron from the conduction-band bottom, which frees 0.70 eV. Its luminescence isn't settled, since its level (0/−1) turns on whether one of its orbitals moves with a band edge, which is in doubt, so these numbers are only for information. The atoms then move, by 3.1 amu^½ Å in mass-weighted distance, and give 0.13 eV to phonons, so the emission peaks at 0.56 eV. Of that relaxation, 0.07 eV is the correction for the cell's size, mostly for the ions' polarisation beyond it. The motion and its forces are only those within the cell. They relax too little within the cell for the phonons' energy to be told from noise, but by a classical estimate the band is 0.20 eV wide at half its height at 300 K. As it came, that energy is 22 meV, for a Huang–Rhys factor of 6.0, which is only for information. The two states' parabolas cross 0.59 eV up, which is the classical barrier to capture without light. Any error in HSE06's gap passes into these energies.", "At a charge of +1, 0 and −1 at least one starting structure didn't settle, or rearranged the whole cell, and is left out. At a charge of −1 or above, the vacancy's holes can bond the anions around it in many ways. So further starting structures brought those anions together, or moved one towards the empty site. The most promising new structures, if any, were also relaxed in r²SCAN+rVV10, and count where it finds them clearly lower. A still lower one isn't ruled out. That near the valence-band top, and at so high a charge, (+2/+1) may not lie in the gap at all, given the error of the correction for the cell's size.", "The energy at a charge of −2 turns on whether one of its orbitals shifts with a band edge from r²SCAN to HSE06, so neither that nor its levels are settled. The closed shell at a charge of −3 didn't come out stable, but may be, since in r²SCAN the size correction and the valence-band top's move to HSE06's come to over two thirds of its level's height. Whether a charge more negative than −1 is stable isn't known, since that turns on an energy that this method can't give.", "These numbers aren't settled, and are only for information. With the Fermi level at the valence-band top, the formation energy came out at 2.53 eV at a charge of 0, 4.21 eV at −2 and 5.58 eV at −3. Counted from the valence-band top, the runs put the level (+1/0) at 0.25 eV, the level (0/−1) at 0.65 eV and the level (−1/−2) at 1.03 eV.", "At a charge of +3, where it isn't stable, the last carriers may be the band's own, which only so small a cell holds near the defect. The level (+2/+1) lies inside r²SCAN's own valence band, and would leave the gap if it moved with that edge to HSE06's. At a charge of +2 it has in effect become Se on In's site beside a vacancy of Se. No barrier to that change was calculated, so a plain vacancy may persist, with other levels. Only the nearest neighbours are listed, so longer bonds may be left out."]}, "run_times": {"this_property": ["Our DFT code, r²SCAN single point, 2 runs (8 atoms): 11 s (48 k-points) and 28 s (200 k-points) on 4 vCPUs (AMD EPYC).", "Our DFT code, r²SCAN single point with band energies (8 atoms, 128 k-points, bands at 194 k-points): 14 s on 16 vCPUs (AMD EPYC).", "Our DFT code, r²SCAN single point with band energies, 2 runs (8 atoms): 16 s (128 k-points, bands at 5 k-points) and 19 s (5×5×5 k-mesh, bands at 4 k-points) on 4 vCPUs (AMD EPYC).", "Our DFT code, HSE06 single point with band energies (8 atoms, 75 k-points, bands at 1 k-point): 1.7 min on 16 vCPUs (AMD EPYC).", "Our DFT code, r²SCAN DFPT Γ-point phonons, permittivity and Born charges with their ground state (8 atoms, 200 k-points, further k-points of its own for the field's response): 1.9 min on 16 vCPUs (AMD EPYC).", "pydefect, finite-size charge corrections, 52 runs: 2 to 4 s each on 4 vCPUs (AMD EPYC), summing to 2.7 min.", "Its runs, timed or not, include those on the perfect crystal, and any on an element, but not those behind its hull of competing phases."]}}